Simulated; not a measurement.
{"formula": "Pd8Si2P", "space_group": "C2/m", "property": "Bader charges", "method": {"name": "r²SCAN, with Bader's analysis of the density", "program": "our DFT code", "known_error": "In our tests on over 100 crystals, our DFT code's and VASP's mean charges of an element differed by 0.01 e in the median, and by about 0.3 e at most, in perchlorates, where our DFT code's match a calculation with all the electrons."}, "notes": ["Sites are numbered by element in the order of the structure's list, and are given only where an element's atoms differ by 0.05 e or more.", "A Bader charge is not an oxidation state: in a salt it's usually smaller, and in an alloy it also counts how the atoms share the space.", "Our own script averages the atoms' charges, and gives any maximum of the density on a bond between two like atoms of a non-metal or metalloid to those atoms.", "Electrons between the atoms, as in an electride, count as an atom's unless the density has a maximum there."], "values": {"mean_charges_e": {"Pd": -0.23, "Si": 0.93, "P": 0.0}, "charges_of_unlike_sites_e": {"Pd1": -0.14, "Pd2": -0.28, "Pd3": -0.33, "Pd4": -0.18}, "mean_basin_volumes_Å3": {"Pd": 15.6, "Si": 10.1, "P": 12.9}}, "structure": {"cell": {"a": 14.666, "b": 4.023, "c": 5.601, "beta": 107.19}, "sites": [["Pd", "4i", 0.0919, 0, 0.4412], ["Pd", "4i", 0.1646, 0, 0.969], ["Pd", "4i", 0.2914, 0, 0.6836], ["Pd", "4i", 0.4691, 0, 0.2127], ["Si", "4i", 0.3193, 0, 0.2967], ["P", "2a", 0, 0, 0]], "relaxed_in": "r²SCAN", "starting_structure": "a calculated one from the Alexandria database"}, "ground_state": {"method": "r²SCAN", "program": "our DFT code", "energy_above_hull_meV_per_atom": 16, "magnetic_order": "none"}, "run_times": {"this_property": ["Our DFT code, r²SCAN single point with Bader charges (11 atoms, 576 k-points): 22 s on 16 vCPUs (AMD EPYC)."]}}